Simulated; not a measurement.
{"formula": "ScTaO4", "space_group": "P2/c", "property": "point defect", "of": {"defect": "Zr on Sc's site"}, "method": {"name": "r²SCAN supercell at one k-point, searched from several starting structures in PBEsol, relaxed in VASP, given its energies by single points in our DFT code, corrected for its size, and set against HSE06's band edges", "program": "VASP 6.6.1 for the supercells' structures, with our DFT code for their energies, our DFT code for the band edges and the permittivity, our DFT code for the search for higher spins, and pydefect 0.10.1 for the correction", "known_error": "Twenty donors' levels were 0.15 eV from measured ones on average, but the seven deeper than 0.1 eV were 0.4 off and the worst 1.4; formation energies were 0.5 eV off for Schottky and Frenkel pairs, nearly all in halides, and a like calculation of neutral oxygen vacancies was 0.8 eV off. All those tests but the oxygen vacancies' had VASP's energies for the supercells, and not our DFT code's. For those energies the cells weren't relaxed again in our DFT code, which would usually change the energies only slightly. A capture's relaxation and emission peak are more sensitive to that."}, "notes": ["Charges from +1 to −1 were calculated, in a supercell of 96 atoms whose images lie 11.2 Å apart. There, at one mean-value k-point, away from Γ, VASP relaxed twelve defect structures with PBEsol, and then, with r²SCAN, the best at each charge that the defect held. A relaxation stops, often at its first step in the second functional, once it is predicted to gain under 4 meV more in the first or 8 meV in the second, and that gain is counted. One that runs out of steps may have up to 50 meV left. The size correction (after Kumagai and Oba) uses a static permittivity of 19 to 28 by axis.", "The remaining notes are on the crystal's structure and ground state.", "In a wide-gap oxide of Ti, V, Nb, Ta, Mo or W, the gap in r²SCAN is typically 0 to 15% below the measured edge of absorption, by our tests."], "caution": "Some of these results are doubtful; see the notes after them.", "structure": {"cell": {"a": 4.806, "b": 5.69, "c": 5.111, "beta": 91.41}, "sites": [["Sc", "2e", 0, 0.177, 0.25], ["Ta", "2f", 0.5, 0.6777, 0.25], ["O", "4g", 0.2358, 0.1159, 0.5944], ["O", "4g", 0.2824, 0.3932, 0.0646]], "relaxed_in": "r²SCAN", "starting_structure": "a calculated one from the Materials Project"}, "values": {"host_band_gap_eV": 5.8, "stable_charges": [1, 0, -1], "transition_levels": [{"charges": "+1/0", "above_valence_band_eV": 5.06, "below_conduction_band_eV": 0.74, "kind": "electron localised at the defect"}, {"charges": "0/-1", "above_valence_band_eV": null, "below_conduction_band_eV": null}], "formation_energy_with_fermi_level_at_valence_band_top_eV": {"+1": -4.26, "0": 0.8, "-1": 6.43}, "formation_energy_with_fermi_level_in_mid_gap_eV": -1.36, "growth_for_these_energies": {"favours_the_defect": "most", "chemical_potentials_from_elements_at_0_K_eV": {"Zr": -2.66, "Sc": -3.65}, "in_equilibrium_with": ["solid Ta₂O₅ (structure by analogy)", "solid Ta₄O₅ (structure by analogy)", "solid ZrO₂ from the Materials Project"]}, "unpaired_electrons": {"+1": 0, "0": 1, "-1": null}, "capture_of_a_carrier": {"charge_before": 0, "captures": "hole", "zero_phonon_line_eV": 5.06, "relaxation_energy_eV": 0.88, "mean_phonon_energy_meV": 82, "huang_rhys_factor": 10.7, "classical_barrier_to_nonradiative_capture_eV": 4.99, "emission_peak_if_radiative_eV": 4.19, "emission_width_at_300_K_eV": 0.66}}, "ground_state": {"method": "r²SCAN", "program": "our DFT code", "energy_above_hull_meV_per_atom": 0, "magnetic_order": "none"}, "notes_on_the_results": {"notes": ["Aligned by the mean electrostatic potential, HSE06's valence-band top lies 0.70 eV below r²SCAN's, and its conduction-band bottom 0.45 eV above r²SCAN's, whose gap is 4.65 eV with the supercell's settings. These values leave out spin–orbit coupling, which hardly changes the ground state's gap. Unless it is said below, a deep level stays put while those edges move, so its depth changes by that edge's shift.", "The formation energies and levels are from single points in our DFT code with r²SCAN, at the same k-point, on the structures that VASP relaxed: the perfect cell's and the defect's at charges of +1, 0 and −1, and also as the trapped electron distorts it. The elements' energies are our DFT code's too, as the chemical potentials are. The structures, the spins, the orbitals that decide which states count and the relaxation that follows a capture are VASP's. So are r²SCAN's own gap and band edges above, and the energy by which the perfect crystal traps a carrier, which therefore compares only roughly with the energies here.", "With r²SCAN, VASP also ran the states that are stable or nearly so in a larger supercell, of 240 atoms whose images lie 15.4 Å apart, but at a charge of −1, a filled level lies too near an empty one there to be sure that it holds its electrons. So they all keep the first cell's energies, of which that state's is less sure than usual.", "At the level (+1/0) the electron is localised on a single Ta (one with 6 O neighbours). Its energy is taken from the orbital that it fills, in the distorted cell with that orbital empty, since r²SCAN would spread it out, and moves with the conduction-band bottom from r²SCAN to HSE06. The level (0/−1) isn't settled, since if the localised electron comes out too deep, it comes out too near the conduction band. The crossing (+1/−1) doesn't depend on that, and lies 5.35 eV above the valence-band top.", "At a charge of +1, it has 6 O at 2.05 to 2.18 Å, where Sc had 6 O at 2.08 to 2.18 Å. At a charge of −1, it has 6 O at 2.08 to 2.19 Å, where Sc had 6 O at 2.08 to 2.18 Å. At a charge of 0 the defect has the localised electron. 70% of its orbital is on one Ta. The Ta's 6 bonds to O, of 1.89 to 2.14 Å, lengthen by between 0.01 and 0.11 Å.", "Where a closed shell's last filled and first empty orbitals lay close in energy and were at least partly localised, our DFT code relaxed it in r²SCAN both without spin and as a triplet. For the charge of −1, where they lay 0.18 eV apart, the triplet lies 0.41 eV higher than the closed shell once the spread carriers have moved with the band edges (0.04 eV lower before). So the spin at −1 is unsure in r²SCAN. No state with opposed spins and no net moment was sought.", "At a charge of 0 the defect can capture a hole from the valence-band top, which frees 5.06 eV. The atoms then move, by 1.6 amu^½ Å in mass-weighted distance, and give 0.88 eV to phonons, so the emission peaks at 4.19 eV. Of that relaxation, 0.30 eV is the correction for the cell's size, mostly for the ions' polarisation beyond it. The motion and its forces are only those within the cell. By the forces that set off that motion, the phonons' mean energy is 82 meV, and so the Huang–Rhys factor is 11. That makes the band 0.63 eV wide at half its height in the cold, and 0.66 eV at 300 K. The two states' parabolas cross 5.0 eV up, which is the classical barrier to capture without light. Any error in HSE06's gap passes into these energies. Stiff modes rule the phonons' mean energy, so the Huang–Rhys factor is a lower bound. The hole is taken from its band's edge, though by this method it first traps itself in this crystal, by 0.59 eV, which would lower the zero-phonon line by as much. In our tests in GaN, this method's emission peaks were 0.15 to 0.9 eV too low.", "Where Zr has a partly filled d or f shell, its levels are less sure, since r²SCAN misplaces such a shell. At a charge of −1 the extra electrons spread widely from each of the search's usual starting structures that settled in PBEsol, whose conduction band lies too low. So four distorted starting structures were relaxed again at a k-point where that band lies 0.07 eV higher. The lowest structure that kept those electrons localised was relaxed in r²SCAN at the usual k-point, and kept them there too.", "By this method an electron also traps itself in the perfect crystal, by 0.41 eV, so no more than the rest of its depth binds it to the defect.", "These numbers aren't settled, and are only for information. Counted from the valence-band top, the runs put the level (0/−1) at 5.63 eV.", "O₂ is taken as no richer than at 1000 K and 1 bar, and all else is at 0 K. With the Fermi level less than 4.26 eV above the valence-band top its energy is below zero, so it would form until it had pushed the Fermi level back.", "The charge 0 is stable by only 0.28 eV, which is within this method's error, so it may not be stable at all. Only the nearest neighbours are listed, so longer bonds may be left out. In such a compound of Ta, HSE06's gap may be too wide as well as too narrow, and the levels' depths err with it. The edges' error also passes into the formation energies of charged states, and of those with a shallow or localised carrier.", "The remaining notes are on the crystal's structure and ground state.", "Learned potentials relaxed some other structures of this formula and put them higher, and DFT didn't calculate them, so one may still be lower."]}, "run_times": {"this_property": ["Our DFT code, r²SCAN single point, 6 runs: from 14 s (12 atoms, 72 k-points) to 1.9 min (96 atoms, 1 k-point, spin-polarised) on 4 vCPUs, summing to 6.7 min.", "Our DFT code, HSE06 single point with band energies (12 atoms, 40 k-points, bands at 13 k-points): 68 s on 16 vCPUs (AMD EPYC).", "Our DFT code, r²SCAN single point with band energies, 2 runs (12 atoms, 144 k-points): 10 s (bands at 4 k-points) and 27 s (bands at 18 k-points) on 4 vCPUs.", "Our DFT code, r²SCAN DFPT Γ-point phonons, permittivity and Born charges with their ground state (12 atoms, 72 k-points, further k-points of its own for the field's response): 18 s on 16 vCPUs (AMD EPYC).", "pydefect, finite-size charge corrections, 25 runs: 1 to 4 s each on 4 vCPUs, summing to 58 s.", "Our DFT code, r²SCAN relaxation of a supercell's atoms, to compare its spins, 2 runs (96 atoms, 1 k-point): 2.0 min (2 steps) and 6.5 min (spin-polarised, 4 steps) on 4 vCPUs (Intel Xeon).", "Its runs, timed or not, include those on the perfect crystal, and any on an element, but not those behind its hull of competing phases."]}}